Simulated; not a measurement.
{"formula": "FeAl6Ge2", "space_group": "P-62m", "property": "magnetic ground state among collinear orders", "method": {"name": "r²SCAN", "program": "dft", "known_error": "On metals of V to Ni other than oxides and halides in our tests, it told rightly whether a magnet has a net moment or is an antiferromagnet in 82 of 96, made strong magnets' net moments 14% too large on average, and gave moments to 13 of 22 that have no magnetic order. Its competing phases and elements may have used one too. Put on one zero, their energies agreed within 0.13 meV per atom in nine of ten, but about one magnetic run in fifty ended in another state."}, "notes": ["The moments are spins alone, and a site's is that within a sphere whose radius is about 0.4 of its atom's shortest bond.", "r²SCAN puts the magnetic metals Cr, Fe and Co too low in energy beside many of their compounds, so one that has been made can seem unstable, most of all where that element is among its competing phases.", "r²SCAN can give a metal moments that are too large, or that the real one lacks, and can choose the wrong order."], "values": {"magnetic_order": "antiferromagnetic", "kind_of_order_is_decided_in_this_method": false, "net_moment_μB_per_formula_unit": 0.0, "site_moments_μB": {"Fe": [1.01, -1.01]}}, "structure": {"cell": {"a": 6.725, "c": 3.629}, "sites": [["Fe", "1a", 0, 0, 0], ["Al", "3f", 0.3671, 0, 0], ["Al", "3g", 0.7527, 0, 0.5], ["Ge", "2d", "1/3", "2/3", 0.5]], "relaxed_in": "r²SCAN", "starting_structure": "a calculated one from the Alexandria database"}, "ground_state": {"method": "r²SCAN", "program": "dft", "energy_above_hull_meV_per_atom": 81}, "notes_on_the_results": {"notes": ["The magnetic order is undecided, since the lowest states are too close to rank with confidence. The values are for one of them. Spins are parallel out to 3.63 Å, and opposed in 2/3 of the Fe–Fe pairs at 6.73 Å and in none at 7.26 Å. The spins form alternating (100) layers, 5.8 Å apart.", "This is the lowest state found from 11 collinear starts. With the two compared states relaxed and with the full k-points, this state lies 2.8 meV per Fe below the state without moments."]}}